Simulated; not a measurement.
{"formula": "Ge3Si2O(PO4)6", "space_group": "P-31c", "property": "band gap", "method": {"name": "HSE06, without phonons or spin–orbit coupling, but for the values that name the coupling", "program": "dft"}, "structure": {"cell": {"a": 7.98, "c": 16.496}, "sites": [["Ge", "2c", "1/3", "2/3", 0.25], ["Ge", "4f", "1/3", "2/3", 0.5241], ["Si", "4e", 0, 0, 0.1531], ["P", "12i", 0.0475, 0.3855, 0.3922], ["O", "2a", 0, 0, 0.25], ["O", "12i", 0.0463, 0.207, 0.8828], ["O", "12i", 0.1155, 0.5405, 0.9105], ["O", "12i", 0.1373, 0.4717, 0.311], ["O", "12i", 0.1988, 0.4445, 0.4592]], "relaxed_in": "r²SCAN", "starting_structure": "a measured one from the Crystallography Open Database"}, "values": {"band_gap_eV": 6.62, "gap_type": "direct", "valence_top_at": "Γ", "conduction_bottom_at": "Γ", "least_direct_gap_eV": 6.62, "band_gap_with_spin_orbit_eV": 6.62}, "ground_state": {"method": "r²SCAN", "program": "dft", "energy_above_hull_meV_per_atom": 0, "band_gap_eV": 5.36, "magnetic_order": "none"}, "notes_on_the_results": {"notes": ["Spin–orbit coupling doesn't change the gap in r²SCAN on this structure, and so is taken not to change HSE06's."], "on_the_method": {"known_error": "In our tests on 19 crystals other than halides to which it gave over 6 eV, HSE06 missed the measured gap, mostly an edge of absorption, by 0.65 eV on average, and was usually too narrow."}}, "run_times": {"this_property": ["HSE06 single point with band energies (72 atoms, 12 k-points, bands at 2 k-points): 67 s on 32 vCPUs (AMD EPYC).", "r²SCAN+SOC single point with band energies (72 atoms, 12 k-points, with a search for the band edges over many further k-points): 50 s on 16 vCPUs (AMD EPYC).", "Together these used 49 vCPU-minutes.", "Of these, the runs added for a study of the band edges with spin–orbit coupling (methods run: r²SCAN+SOC) used 13 vCPU-minutes.", "A calculation may also rest on runs that weren't added for it."]}}